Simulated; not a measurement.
{"material": "amorphous In₆₂Al₃₈ oxide", "nominal_atomic_percent": {"Al": 15.2, "In": 24.8, "O": 60.0}, "how_its_cells_were_made": "The learned potential PET-MAD-S 1.6 cooled 6 melts of about 100 atoms (starting temperature 3400 to 3900 K) at 74 to 85 K/ps, with its pressure corrected to DFT's, to 45% of their starting temperature, and then to 300 K in a few ps. VASP, in r²SCAN+rVV10 without spin, then relaxed each glass's atoms and volume at 0 K. Springs kept the hot anions from pairing. So fast a quench leaves more disorder than a real glass has, and the composition may really crystallise or unmix.", "cell": "Number 6 of 6. One cell's values scatter about the glass's.", "atoms_in_the_cell": {"Al": 15, "In": 25, "O": 60}, "structure": {"method": "A learned potential's quench, last relaxed in r²SCAN+rVV10 by our DFT code.", "cubic_cell_side_angstrom": 10.801, "positions_angstrom": {"Al": [[6.21, 5.82, 10.32], [2.34, 9.76, 8.84], [3.33, 9.55, 0.81], [0.85, 5.17, 0.55], [0.04, 8.08, 10.17], [3.62, 6.43, 1.21], [9.59, 2.67, 0.64], [0.01, 3.62, 8.8], [4.17, 4.31, 6.0], [8.94, 9.14, 3.32], [3.18, 0.25, 6.03], [0.04, 10.32, 1.13], [8.75, 0.97, 2.94], [4.89, 2.84, 10.77], [5.6, 1.71, 5.98]], "In": [[1.81, 1.86, 0.46], [5.9, 7.41, 7.17], [6.35, 0.74, 1.34], [8.15, 9.17, 9.65], [10.37, 0.58, 8.71], [7.51, 2.69, 8.84], [3.06, 0.61, 3.12], [5.5, 10.66, 8.94], [1.03, 8.95, 5.72], [9.23, 7.12, 5.33], [2.66, 2.32, 8.11], [7.04, 4.55, 5.96], [3.52, 5.22, 9.1], [8.25, 10.34, 6.61], [5.97, 9.73, 4.45], [0.88, 5.15, 6.44], [5.89, 4.23, 2.69], [0.41, 1.57, 5.55], [2.21, 4.24, 3.5], [6.4, 8.16, 1.36], [4.19, 7.06, 4.4], [8.87, 6.13, 1.52], [1.14, 7.67, 2.75], [8.82, 6.12, 8.76], [9.51, 3.87, 3.68]], "O": [[6.78, 9.22, 7.95], [2.75, 5.1, 5.34], [6.82, 2.77, 6.92], [6.03, 1.69, 10.0], [10.4, 6.27, 10.68], [8.2, 1.92, 1.55], [1.63, 0.58, 9.21], [2.43, 1.88, 6.13], [0.19, 8.5, 1.14], [8.33, 8.07, 2.08], [7.43, 3.94, 4.05], [5.19, 6.41, 8.75], [8.09, 8.92, 4.97], [5.25, 2.52, 1.68], [5.05, 6.99, 0.42], [4.97, 4.51, 10.53], [4.04, 5.44, 2.74], [4.55, 0.87, 7.3], [9.39, 2.72, 9.68], [4.96, 3.1, 5.02], [7.55, 7.17, 10.32], [9.51, 1.83, 4.26], [2.34, 2.46, 2.47], [1.75, 10.76, 4.68], [0.21, 7.09, 6.4], [2.3, 7.83, 4.43], [3.8, 9.84, 9.88], [1.56, 8.38, 9.44], [4.88, 8.52, 5.83], [6.95, 5.38, 1.33], [0.49, 3.75, 4.84], [0.24, 2.26, 7.66], [10.05, 9.99, 10.3], [4.49, 10.51, 1.8], [2.97, 8.02, 1.63], [9.64, 8.01, 8.77], [4.4, 0.41, 4.72], [10.44, 8.44, 4.07], [6.59, 9.89, 0.04], [10.7, 1.34, 0.9], [5.59, 8.08, 3.25], [5.28, 5.7, 5.74], [7.37, 4.73, 9.31], [2.49, 9.79, 7.08], [9.81, 4.14, 1.59], [7.38, 10.6, 2.99], [10.37, 10.52, 6.6], [1.2, 5.59, 2.27], [9.92, 4.71, 7.72], [9.86, 10.47, 2.6], [0.71, 3.61, 10.52], [1.91, 10.59, 1.29], [6.82, 0.51, 5.57], [9.35, 5.93, 3.67], [4.15, 3.81, 7.65], [8.25, 0.51, 8.5], [1.67, 4.41, 8.25], [7.8, 6.38, 6.73], [2.5, 5.69, 0.06], [3.37, 2.39, 10.1]]}}, "density": {"method": "The volume that VASP's r²SCAN+rVV10 gave after the learned potential's quench.", "known_error": "It was 4% from the measured density (root mean square) in 45 oxide glasses and dense films.", "g_per_cm3": 5.58}, "thermal_conductivity": {"method": "Calculated by the harmonic theory of Allen and Feldman, in r²SCAN+rVV10 without spin, by our plane-wave PAW DFT code. That relaxed the cell's atoms again at its volume, to 0.003 eV/Å, and found its force constants by perturbation theory, at 500 eV and Γ. They were interpolated to 4×4×4 wavevectors, with the long-ranged forces of the Born charges. A mode's diffusivity sums its couplings to the others by the heat flux, and we gave that sum's delta function a Gaussian's standard deviation of 1.2 meV, which is four spacings of the lower half of the modes. The modes have Bose–Einstein statistics, and the structure is frozen at every temperature. Anharmonicity, the long free paths of sound waves, any electrons' heat and a film's interfaces are left out.", "known_error": "It usually reads low, and it failed its check on films. For about 55 bulk oxide glasses at room temperature, it gave a median 0.8 of the measured value, and 0.65 to 1.1 for eight in ten. About a quarter of those were measured as diffusivities, which we multiplied by our own heat capacities. For 19 oxide and nitride films the median was 0.8 too, but that range was 0.5 to 1.6, and it predicted the changes between one laboratory's films no better than assuming none. In–Zn and In–Ga–Zn oxides read 0.45 to 0.75, and no oxide of Hf or Zr could be checked. Other temperatures are nearly unchecked, and the cold values can be much lower still, as Si₃N₄'s was at 100 K.", "at_300_k_w_per_m_k": 0.799, "along_x_y_and_z_at_300_k_w_per_m_k": [0.825, 0.823, 0.748], "by_temperature_w_per_m_k": {"100 K": 0.419, "150 K": 0.563, "200 K": 0.669, "250 K": 0.745, "300 K": 0.799, "400 K": 0.866, "500 K": 0.903, "600 K": 0.926}}, "dielectric_response": {"method": "Perturbation theory in r²SCAN+rVV10 by our DFT code, on a shifted 2×2×2 mesh, with the ions' part from the harmonic modes at Γ. One soft mode can dominate that part in a cell.", "known_error": "These weren't themselves checked against measurements. In 356 oxide cells both constants were a median 2% above those of a method in VASP, whose static constant erred by about 25% against measured oxides. That one was 1.6 to 1.8 times too high for five of nine films with much La or Zr, and only 0.4 to 0.6 of the four highest measured constants, those of Nb₂O₅, SrTa₂O₆, LaLuO₃ and a bismuth borate.", "electronic_dielectric_constant": 3.81, "static_dielectric_constant": 13.6, "mean_born_charges_e": {"Al": 2.81, "In": 3.19, "O": -2.03}}, "run_times": ["r²SCAN+rVV10 relaxation, perturbation theory with a field and Allen–Feldman sums in our DFT code (100 atoms): 527 s on 16 vCPUs (AMD EPYC)."]}